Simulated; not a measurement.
{"formula": "Cs3MnF5", "space_group": "I4/mcm", "property": "orbital make-up of the electronic states", "method": {"name": "r²SCAN+U (U = 1.7 eV on Mn), with Löwdin's projections of the states", "program": "our DFT code", "known_error": "In our tests on eleven compounds of Cr to Ni, VASP's U, which acts on other orbitals than our DFT code's, gave the d states 1 to 9 points more of the valence edge, in one made the lowest empty state another band's, and moved the d states' centre up by up to 0.4 eV and the anion's p down by up to 0.6 in the five where those were compared, while another choice of orbitals often changes a share by 10 to 60% of itself."}, "notes": ["Our DFT code projects the states on free atoms' orbitals, made orthogonal by Löwdin's method, and our own script averages over energy, so counts and shares are approximate.", "A shell's centre is the mean energy of the middle 80% of its filled states, over all its element's atoms, and its marks are the means around their 10% and 90% points. Its count includes its share of the bonds, so a formally empty shell has one too.", "What a shell has below the lowest energy that is counted, as in the 2s bands of N, O and F, is left out, so its count can be short.", "Energies are from the valence-band top, and states are counted down to −12 eV, or −17 for Cs 5p. A shell may have gaps between its marks, so its centre is a mean and needn't be a level. Weight in a distant band can pull a mark far out, and the centre too.", "The U lowers the filled states of the shell that it acts on and raises the empty ones, so these figures depend on its size.", "The shares of the highest filled and the lowest empty state are means over any states that are degenerate with them. Those within 0.3 eV can differ, since a flatter band nearby can outweigh that state.", "The empty d shell of Cs isn't projected on, so the other atoms' shares take in part of that weight.", "These states are calculated without spin–orbit coupling, which would split Cs 5p.", "The remaining notes are on the crystal's structure and ground state.", "In our tests on five chlorides and bromides, the gap in r²SCAN with a U was up to 1.5 eV too narrow. We have tested no fluoride, whose gap may be several eV too narrow.", "r²SCAN+U can choose the wrong magnetic order, or give one to a crystal that really has none."], "caution": "Some of these results are doubtful; see the notes after them.", "values": {"filled_shells": {"Cs 5p": {"electrons_per_atom": 5.9, "centre_eV": -6.61, "lower_mark_eV": -7.0, "upper_mark_eV": -5.5}, "Mn 3d": {"electrons_per_atom": 5.2, "centre_eV": -1.48, "lower_mark_eV": -4.2, "upper_mark_eV": 0.0}, "F 2p": {"electrons_per_atom": 5.8, "centre_eV": -2.76, "lower_mark_eV": -4.2, "upper_mark_eV": -1.0}}, "shares_within_0.3_eV_of_the_valence_band_top_percent": {"Mn 3d": 65, "F 2p": 33, "the rest": 3}, "shares_within_0.3_eV_of_the_conduction_band_bottom_percent": {"F 2p": 4, "the rest": 96}, "shares_of_the_highest_filled_state_percent": {"Mn 3d": 65, "F 2p": 32, "the rest": 3}, "shares_of_the_lowest_empty_state_percent": {"F 2p": 3, "the rest": 97}}, "structure": {"cell": {"a": 7.955, "c": 12.97}, "sites": [["Cs", "4a", 0, 0, 0.25], ["Cs", "8h", 0.1751, 0.6751, 0], ["Mn", "4b", 0, 0.5, 0.25], ["F", "4c", 0, 0, 0], ["F", "16l", 0.1393, 0.6393, 0.343]], "relaxed_in": "r²SCAN+U (U = 1.7 eV on Mn)", "starting_structure": "a calculated one from the Alexandria database"}, "ground_state": {"method": "r²SCAN+U", "program": "our DFT code", "energy_above_hull_meV_per_atom": 63, "magnetic_order": "antiferromagnetic", "kind_of_order_is_decided_in_this_method": false}, "notes_on_the_results": {"notes": ["The highest energy at which Cs 5p holds most of the states is −5.90 eV, and the next band begins 1.60 eV above that.", "The rest of the states lies in shells that aren't named, such as most elements' outer s, or in no orbital, as between the atoms. At the conduction-band bottom it is so large that the named shells are a poor description. Most metals' empty p shells aren't projected on, so their neighbours' counts and shares take in part of that weight.", "The remaining notes are on the crystal's structure and ground state.", "The magnetic order is undecided, since the lowest states are too close to rank with confidence.", "The gap depends on the order: in r²SCAN+U and on the same k-points, another state, with a net moment of 5.0 μB per formula unit, has a gap that is 0.22 eV narrower."]}, "run_times": {"this_property": ["Our DFT code, r²SCAN+U single point with density of states (18 atoms, 4×4×4 k-mesh, 9×9×9 k-mesh for the density of states, spin-polarised): 2.2 min on 16 vCPUs (Intel Xeon)."]}}